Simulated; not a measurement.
{"formula": "CdS", "space_group": "P6_3mc", "property": "doping limits", "method": {"name": "r²SCAN+rVV10 supercells of the charged native defects, at one k-point, corrected for their size, and set against HSE06's band edges, with the energies of some that come near setting a limit from a larger supercell of 96 atoms", "program": "VASP 6.6.1, with our DFT code for the band edges and the permittivity, and pydefect 0.10.1 for the correction", "known_error": "Where two crystals' limits differed by 0.75 eV or more, the one with the lower value had reached the higher measured carrier density in 26 of 26 p-type pairs, mostly against three oxides, and 36 of 47 n-type ones, and in wide gaps the limits can be too hopeful by 0.7 eV or more."}, "notes": ["The limits are from vacancies of Cd and S; interstitial Cd and S; the antisites S on Cd and Cd on S. Net charges are in brackets, with any spin. With its electrons paired, each is taken at its usual charges, or, if it has none, at growing charges of both signs, up to one that is too great for it, and beyond 4 only as far as its ions' full charges lead. Unpaired electrons are tried where one of those states has a level for them. A listed state needn't be the defect's stable one anywhere in the gap, and at a high charge may include carriers that the host traps beside it. The supercell has 48 atoms, and its images lie 10.7 Å apart. There, at one mean-value k-point, away from Γ, VASP relaxed 29 defect structures with PBEsol, and then, with r²SCAN+rVV10, each defect's best at each charge that it held. A relaxation stops, often at its first step in the second functional, once it is predicted to gain under 4 meV more in the first or 8 meV in the second, and that gain is counted. One that runs out of steps may have up to 50 meV left. The size correction (after Kumagai and Oba) uses a static permittivity of 8.5 to 9.1 by axis.", "A limit is the Fermi level at which the first of these native defects costs nothing, and says nothing of whether a dopant dissolves or is shallow.", "The remaining notes are on the crystal's structure and ground state.", "The gap in r²SCAN+rVV10 is typically 20 to 30% too narrow, by our tests."], "values": {"host_band_gap_eV": 2.23, "p_type_limit_above_valence_band_eV": -0.04, "n_type_limit_below_conduction_band_eV": -0.81, "growth_for_these_limits": "the best for each doping"}, "structure": {"cell": {"a": 4.145, "c": 6.733}, "sites": [["Cd", "2b", "1/3", "2/3", 0], ["S", "2b", "1/3", "2/3", 0.377]], "relaxed_in": "r²SCAN+rVV10", "starting_structure": "a measured one from the Crystallography Open Database"}, "ground_state": {"method": "r²SCAN+rVV10", "program": "our DFT code", "energy_above_hull_meV_per_atom": 0, "magnetic_order": "none"}, "notes_on_the_results": {"notes": ["Aligned by the mean electrostatic potential, HSE06's valence-band top lies 0.37 eV below r²SCAN+rVV10's, and its conduction-band bottom 0.26 eV above r²SCAN+rVV10's, whose gap is 1.60 eV with the supercell's settings. The chemical potentials are bounded by the crystal's competing phases, calculated in our DFT code with r²SCAN+rVV10 at 0 K. Any lower form of its own formula is ignored.", "With r²SCAN+rVV10, VASP also relaxed the defects that come within 0.2 eV of setting a limit in a larger supercell, of 96 atoms whose images lie 13.5 Å apart, and corrected them likewise. That changed their energies by +0.07 eV for interstitial Cd (2+) and −0.02 eV for the Cd vacancy (2−). The results include those changes, while the structures and the other defects' energies are the first cell's. The first cell alone gave a p-type limit of −0.01 eV and an n-type limit of −0.81 eV. In our tests, doubling the cell once more moved such defects' pinning levels by 0.03 eV on average, either way, and by 0.16 at most.", "p-type limit: −0.04 eV, counted from the valence-band top into the gap, and so inside the band. Only with the Fermi level there would interstitial Cd (2+) cost nothing. By HSE06's edges that is too near the edge to tell whether p-type doping is hindered. This is in the growth that favours p-type doping most, with chemical potentials, counted from the elements at 0 K, of −1.57 eV for Cd and 0.00 eV for S, in equilibrium with elemental S.", "In that growth, with the Fermi level at the valence-band top, the formation energies, in the order in which the donors would pin it, are 0.09 eV for interstitial Cd (2+), 0.70 eV for the S vacancy (2+), 1.20 eV for S on Cd (2+), 3.33 eV for Cd on S (4+), 2.78 eV for Cd on S (3+, spin 1/2), 2.43 eV for Cd on S (2+), 1.38 eV for S on Cd (+, spin 1/2), 1.96 eV for interstitial Cd (+, spin 1/2) and 4.09 eV for Cd on S (+, spin 1/2). Where a defect costs more at a greater charge, by these energies it never takes that charge with the Fermi level in the gap. Interstitial Cd (2+) has 6 S at 2.66 to 2.98 Å and 3 Cd at 3.00 Å.", "n-type limit: −0.81 eV, counted from the conduction-band bottom into the gap, and so inside the band. Only with the Fermi level there would the Cd vacancy (2−) cost nothing. This is in the growth that favours n-type doping most, with chemical potentials, counted from the elements at 0 K, of 0.00 eV for Cd and −1.57 eV for S, in equilibrium with elemental Cd.", "In that growth, with the Fermi level at the conduction-band bottom, the formation energies, in the order in which the acceptors would pin it, are 1.61 eV for the Cd vacancy (2−), 2.06 eV for the S vacancy (2−), 3.07 eV for interstitial S (2−), 1.59 eV for the S vacancy (−, spin 1/2), 3.69 eV for Cd on S (2−), 3.00 eV for Cd on S (−, spin 1/2), 3.29 eV for the Cd vacancy (−, spin 1/2) and 3.61 eV for interstitial S (−, spin 1/2). Where a defect costs more at a greater charge, by these energies it never takes that charge with the Fermi level in the gap. Around the Cd vacancy (2−), its 4 nearest S (at first 2.53 Å away) move about 0.2 Å inwards.", "S on Cd (4+) and S on Cd (3+) are left out, since each doesn't hold that charge here, and takes electrons from the valence band or from distant atoms. Cd on S (4−) and Cd on S (3−) are left out, since each doesn't hold that charge here, and gives electrons to the conduction band or to distant atoms. Whether a defect holds a charge was tested only in PBEsol or r²SCAN, so a state that is left out might be held with the Fermi level between r²SCAN's band edge and HSE06's. Both limits lie beyond r²SCAN's own band edges, so such a state could pin the Fermi level sooner. A hole or an electron in a wide orbital that is made of a band's own states is taken to move with that band's edge from r²SCAN to HSE06. The formation energies above include that change, which is 0.37 eV for the Cd vacancy (−, spin 1/2). Far inside a band, a charge state that wasn't calculated can form first. So may one that the defect doesn't hold at the band's edge. Such a limit can therefore be too hopeful, by up to about 1 eV."]}, "run_times": {"this_property": ["Our DFT code, r²SCAN single point, 2 runs (4 atoms): 6 s (144 k-points) and 8 s (486 k-points) on 4 vCPUs (AMD EPYC).", "Our DFT code, r²SCAN single point with band energies, 3 runs (4 atoms): from 5 s (144 k-points, bands at 3 k-points) to 6 s (245 k-points, bands at 4 k-points) on 4 vCPUs (AMD EPYC), summing to 17 s.", "Our DFT code, HSE06 single point (4 atoms, 144 k-points): 10 s on 16 vCPUs (AMD EPYC).", "Our DFT code, r²SCAN DFPT Γ-point phonons, permittivity and Born charges with their ground state (4 atoms, 196 k-points, 600-point k-mesh for the density and further k-points of its own for the field's response): 61 s on 4 vCPUs (AMD EPYC).", "pydefect, finite-size charge corrections, 48 runs: 2 to 3 s each on 4 vCPUs, summing to 99 s.", "Its runs, timed or not, include those on the perfect crystal, and any on an element, but not those behind its hull of competing phases."]}}